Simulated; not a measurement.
{"formula": "Al2O3", "crystal": "Al2O3", "space_group": "R-3c", "property": "how much a point defect lowers the lattice thermal conductivity", "of": {"defect": "Cu on Al's site", "site": "12c (0, 0, 0.1482)", "charge": -2, "unpaired_electrons": 0, "guest's_distance_from_that_site_in_r²SCAN_Å": 0.54, "masses_amu": {"Cu": 63.5, "Al": 27.0}, "1e20_per_cm3_as_percent_of_the_atoms": 0.085}, "series": ["Defects on Al's site in Al2O3, at a charge of −2, as scatterers of heat", "Cu on Al's site in Al2O3, at each charge, as a scatterer of heat", "Cu on Al's site in different crystals, at a charge of −2, as a scatterer of heat"], "method": {"programs": "VASP 6.6.1 for the forces, phono3py 4.13 for three-phonon scattering and the Boltzmann equation, FourPhonon 1.3 for four-phonon scattering, and our own scripts for the sum over the three lowest branches, isotope scattering (by Tamura's formula), relaxations, force constants and T-matrix", "steps": ["The defect's spin and starting structure were taken from a separate search of ours in VASP, among several structures. By that search's energies in r²SCAN, set against HSE06's band edges, this is its stable charge for Fermi levels from 5.16 to 8.11 eV above the valence-band top, in a gap of 8.11 eV.", "It was relaxed in r²SCAN in supercells of 80 and 160 sites, and from r²SCAN's structure in HSE06 and in PBEsol in 80, each at that method's own lattice constants, in a uniform background charge. Its distances and stretching constants are given for the large supercell in r²SCAN, and for the small one in the other two.", "In each of those, force constants were calculated for the guest and its first neighbours, and for any far-moved or spin-bearing atoms and their neighbours, by moves of ±0.02 Å, with symmetry used for equivalent atoms. In r²SCAN's small supercell that was done for the nearest 11 atoms, out to about the second neighbours, and every method takes the outer ones' part from there. HSE06 and PBEsol take the change from the small supercell to the large one from r²SCAN. Further out, to about 8 Å, the change in the force constants comes from the defect's strain and the pure crystal's third-order constants.", "Each phonon's rate of scattering is the T-matrix's, which holds to all orders for one defect in an endless crystal (after Mingo and others, 2010). It's averaged over the defect's orientations, multiplied by the concentration, and added to the phonon's other rates. A rate that is given for a frequency is a weighted mean over the phonons within about 12% of it, each scaled to it as the fourth power (or within about 20% and as the square, for the pure crystal's). So near a sharp resonance it can be far from the rate at that very frequency. Mass and bonds interfere, so their separate parts don't add up to the whole. A resonance here is a frequency at which one scattering channel's phase shift rises through an odd multiple of π/2, where that channel scatters as strongly as it can. It may be sharp or very broad, and is counted only if the shift goes on by at least 0.1π before it falls back. The shifts are found with the crystal's spectrum smoothed over about 0.2% of its highest frequency, so a resonance that needs a sharper feature of that spectrum, such as a flat band's edge, isn't counted. In 200 tests on coarser grids of frequencies and wavevectors, 96% gave the same result within 3%. In the others the lowest resonance moved by up to 60%, or was found on only one grid.", "The pure crystal was relaxed in each method, at 0 K and with no thermal expansion. HSE06's was relaxed in r²SCAN with the hybrid's change in the forces and stress added, as found in a supercell of 80 atoms.", "Its harmonic force constants come from moving each atom by ±0.02 Å, in r²SCAN in a supercell of 160 atoms. HSE06's and PBEsol's are those, plus the method's own difference from r²SCAN in 80 atoms. Each supercell has one k-point, away from Γ, and a cutoff of 420 eV. The dipoles' long-range part has VASP's Born charges in PBEsol, and the electronic permittivity in r²SCAN from our DFT code. It's multiplied by 1.01 in HSE06 and 0.92 in PBEsol, as fitted to their distant force constants.", "Its third- and fourth-order constants were fitted to the forces in small, randomly shaken supercells, in r²SCAN and in PBEsol. HSE06 has no fit of its own. It takes r²SCAN's, with the third order multiplied by 0.99, the ratio of the two methods' cubic forces in one shaken supercell.", "The conductivity is the lattice's alone, with three-phonon, four-phonon and natural isotope scattering, and is a mean over directions unless one is named. Relaxation times were summed over a mesh of 2,535 wavevectors, except in the three lowest branches, which our own script summed over 6,000 distinct ones that crowd towards Γ. There the three- and four-phonon rates are interpolated, with the three-phonon ones near Γ calculated on meshes two and four times as fine. For longer waves than were calculated, both are taken to fall as the square of the frequency. What the full solution of the Boltzmann equation adds to the relaxation times' result was taken from a mesh of 441 wavevectors, and the tunnelling between branches was added."], "known_error": "This method missed our pass mark against measurements at 300 K. For 11 impurities that give few free carriers, r²SCAN's added thermal resistivity is typically off by a factor of 1.6, either way, where the mark was 1.5. The worst three are off by 2.5 to 3, and the conductivity itself typically by 22%. Of 21 pairs of their samples that differ clearly, 15 are in the right order. A twelfth impurity gave no result. No oxide is in that check. It's much worse for dopants that give free carriers. For five in Si, 3C-SiC and GaN, the measured added resistivity is typically four times r²SCAN's, and can be far more, probably because the carriers' own scattering is left out. So these values aren't those of a crystal with that many free carriers. The change in the force constants is cut off beyond the nearest atoms, in every method alike. Against r²SCAN's own forces for a frozen sound wave, on ten dopants, that put the bonds' part of the scattering off by about 10% in the middle of the acoustic band, and by a typical factor of 1.5 (2.7 at worst) at the lowest frequencies tested, either way. Against published calculations of 12 defects, r²SCAN's added resistivity is within 40% for nine. For three shallow dopants it's about two to four times smaller than theirs, which we haven't explained."}, "results": {"r²SCAN": {"mean_conductivity_at_300_K_without_free_carriers_W_per_m_K": {"pure": 38.8, "1e17 per cm³": 38.8, "1e18 per cm³": 38.6, "1e19 per cm³": 36.8, "1e20 per cm³": 27.9, "1e21 per cm³": 13.6}, "defects_per_cm3_that_lower_it_by": {"a tenth": 2.2e+19, "half": 3.6e+20}, "with_1e20_defects_per_cm3": {"fall_at_300_K_percent": 28, "added_thermal_resistivity_at_300_K_m_K_per_kW": 10, "conductivity_at_300_K_with_part_of_the_scattering_W_per_m_K": {"the change of mass alone": 34.7, "the change of the bonds alone": 30.3}, "other_conductivities_W_per_m_K": {"across c, at 300 K": {"pure": 38.9, "with_defects": 28.1}, "along c, at 300 K": {"pure": 38.7, "with_defects": 27.5}, "at 200 K": {"pure": 76.0, "with_defects": 44.8}, "at 400 K": {"pure": 26.5, "with_defects": 21.0}, "at 600 K": {"pure": 16.7, "with_defects": 14.4}, "with boundaries that limit free paths to 20 nm, at 300 K": {"pure": 13.3, "with_defects": 10.7}, "with boundaries that limit free paths to 100 nm, at 300 K": {"pure": 22.5, "with_defects": 16.4}, "with boundaries that limit free paths to 1000 nm, at 300 K": {"pure": 32.2, "with_defects": 22.3}}, "below_which_half_of_the_heat_is_carried_by_relaxation_times_at_300_K": {"frequency_THz": {"pure": 5.1}, "free_path_nm": {"pure": 53}}, "mean_scattering_rates_of_phonons_at_300_K_per_ns": {"2 THz": {"by_the_defects": 1.5, "by_their_mass_alone": 0.15, "by_their_bonds_alone": 0.77, "in_the_pure_crystal": 33}, "3 THz": {"by_the_defects": 80, "by_their_mass_alone": 0.94, "by_their_bonds_alone": 4.4, "in_the_pure_crystal": 75}, "4 THz": {"by_the_defects": 140, "by_their_mass_alone": 4.4, "by_their_bonds_alone": 78, "in_the_pure_crystal": 130}, "6 THz": {"by_the_defects": 97, "by_their_mass_alone": 80, "by_their_bonds_alone": 140, "in_the_pure_crystal": 260}, "8 THz": {"by_the_defects": 140, "by_their_mass_alone": 84, "by_their_bonds_alone": 160, "in_the_pure_crystal": 360}, "12 THz": {"by_the_defects": 180, "by_their_mass_alone": 37, "by_their_bonds_alone": 170, "in_the_pure_crystal": 350}}}, "lowest_resonance": {"frequency_THz": 2.8}, "the_guest's_neighbours": [{"to": "3 O", "distance_Å": 1.93, "stretching_constant_eV_per_Å2": 8.0}, {"to": "3 O", "distance_Å": 2.52, "stretching_constant_eV_per_Å2": 0.6}], "Al's_neighbours_in_the_pure_crystal": [{"to": "3 O", "distance_Å": 1.85, "stretching_constant_eV_per_Å2": 6.7}, {"to": "3 O", "distance_Å": 1.97, "stretching_constant_eV_per_Å2": 1.5}], "principal_stiffnesses_against_moving_that_atom_alone_eV_per_Å2": {"Cu": [2.9, 12.7, 12.7], "Al in the pure crystal": [20.3, 23.0, 23.0]}}, "HSE06": {"mean_conductivity_at_300_K_without_free_carriers_W_per_m_K": {"pure": 36.7, "1e17 per cm³": 36.7, "1e18 per cm³": 36.5, "1e19 per cm³": 34.9, "1e20 per cm³": 26.8, "1e21 per cm³": 13.2}, "defects_per_cm3_that_lower_it_by": {"a tenth": 2.4e+19, "half": 3.9e+20}, "with_1e20_defects_per_cm3": {"fall_at_300_K_percent": 27, "added_thermal_resistivity_at_300_K_m_K_per_kW": 10, "conductivity_at_300_K_with_part_of_the_scattering_W_per_m_K": {"the change of mass alone": 33.0, "the change of the bonds alone": 29.2}, "other_conductivities_W_per_m_K": {"across c, at 300 K": {"pure": 36.7, "with_defects": 27.0}, "along c, at 300 K": {"pure": 36.6, "with_defects": 26.5}, "at 200 K": {"pure": 71.3, "with_defects": 43.0}, "at 400 K": {"pure": 25.2, "with_defects": 20.1}, "at 600 K": {"pure": 15.9, "with_defects": 13.9}, "with boundaries that limit free paths to 20 nm, at 300 K": {"pure": 12.9, "with_defects": 10.5}, "with boundaries that limit free paths to 100 nm, at 300 K": {"pure": 21.5, "with_defects": 15.9}, "with boundaries that limit free paths to 1000 nm, at 300 K": {"pure": 30.5, "with_defects": 21.6}}, "below_which_half_of_the_heat_is_carried_by_relaxation_times_at_300_K": {"frequency_THz": {"pure": 5.1}, "free_path_nm": {"pure": 51}}, "mean_scattering_rates_of_phonons_at_300_K_per_ns": {"2 THz": {"by_the_defects": 1.7, "by_their_mass_alone": 0.15, "by_their_bonds_alone": 0.8, "in_the_pure_crystal": 35}, "3 THz": {"by_the_defects": 47, "by_their_mass_alone": 0.99, "by_their_bonds_alone": 4.6, "in_the_pure_crystal": 80}, "4 THz": {"by_the_defects": 110, "by_their_mass_alone": 4.6, "by_their_bonds_alone": 98, "in_the_pure_crystal": 140}, "6 THz": {"by_the_defects": 100, "by_their_mass_alone": 85, "by_their_bonds_alone": 130, "in_the_pure_crystal": 280}, "8 THz": {"by_the_defects": 140, "by_their_mass_alone": 80, "by_their_bonds_alone": 160, "in_the_pure_crystal": 380}, "12 THz": {"by_the_defects": 180, "by_their_mass_alone": 36, "by_their_bonds_alone": 180, "in_the_pure_crystal": 380}}}, "lowest_resonance": {"frequency_THz": 2.7}, "the_guest's_neighbours": [{"to": "3 O", "distance_Å": 1.93, "stretching_constant_eV_per_Å2": 8.3}, {"to": "3 O", "distance_Å": 2.49, "stretching_constant_eV_per_Å2": 0.6}], "Al's_neighbours_in_the_pure_crystal": [{"to": "3 O", "distance_Å": 1.85, "stretching_constant_eV_per_Å2": 6.4}, {"to": "3 O", "distance_Å": 1.97, "stretching_constant_eV_per_Å2": 1.4}], "principal_stiffnesses_against_moving_that_atom_alone_eV_per_Å2": {"Cu": [2.9, 12.9, 12.9], "Al in the pure crystal": [19.9, 22.7, 22.7]}}, "PBEsol": {"mean_conductivity_at_300_K_without_free_carriers_W_per_m_K": {"pure": 35.9, "1e17 per cm³": 35.9, "1e18 per cm³": 35.7, "1e19 per cm³": 34.0, "1e20 per cm³": 25.9, "1e21 per cm³": 12.6}, "defects_per_cm3_that_lower_it_by": {"a tenth": 2.2e+19, "half": 3.7e+20}, "with_1e20_defects_per_cm3": {"fall_at_300_K_percent": 28, "added_thermal_resistivity_at_300_K_m_K_per_kW": 11, "conductivity_at_300_K_with_part_of_the_scattering_W_per_m_K": {"the change of mass alone": 32.3, "the change of the bonds alone": 28.0}, "other_conductivities_W_per_m_K": {"across c, at 300 K": {"pure": 36.1, "with_defects": 26.3}, "along c, at 300 K": {"pure": 35.5, "with_defects": 25.3}, "at 200 K": {"pure": 69.5, "with_defects": 41.2}, "at 400 K": {"pure": 24.7, "with_defects": 19.5}, "at 600 K": {"pure": 15.6, "with_defects": 13.4}, "with boundaries that limit free paths to 20 nm, at 300 K": {"pure": 12.7, "with_defects": 10.3}, "with boundaries that limit free paths to 100 nm, at 300 K": {"pure": 21.2, "with_defects": 15.5}, "with boundaries that limit free paths to 1000 nm, at 300 K": {"pure": 29.9, "with_defects": 20.9}}, "below_which_half_of_the_heat_is_carried_by_relaxation_times_at_300_K": {"frequency_THz": {"pure": 5.0}, "free_path_nm": {"pure": 49}}, "mean_scattering_rates_of_phonons_at_300_K_per_ns": {"2 THz": {"by_the_defects": 2.0, "by_their_mass_alone": 0.17, "by_their_bonds_alone": 0.91, "in_the_pure_crystal": 36}, "3 THz": {"by_the_defects": 29, "by_their_mass_alone": 1.1, "by_their_bonds_alone": 5.5, "in_the_pure_crystal": 81}, "4 THz": {"by_the_defects": 230, "by_their_mass_alone": 5.3, "by_their_bonds_alone": 110, "in_the_pure_crystal": 140}, "6 THz": {"by_the_defects": 98, "by_their_mass_alone": 92, "by_their_bonds_alone": 160, "in_the_pure_crystal": 280}, "8 THz": {"by_the_defects": 140, "by_their_mass_alone": 75, "by_their_bonds_alone": 150, "in_the_pure_crystal": 360}, "12 THz": {"by_the_defects": 180, "by_their_mass_alone": 33, "by_their_bonds_alone": 180, "in_the_pure_crystal": 380}}}, "lowest_resonance": {"frequency_THz": 2.6}, "the_guest's_neighbours": [{"to": "3 O", "distance_Å": 1.91, "stretching_constant_eV_per_Å2": 8.2}, {"to": "3 O", "distance_Å": 2.54, "stretching_constant_eV_per_Å2": 0.5}], "Al's_neighbours_in_the_pure_crystal": [{"to": "3 O", "distance_Å": 1.86, "stretching_constant_eV_per_Å2": 6.4}, {"to": "3 O", "distance_Å": 1.97, "stretching_constant_eV_per_Å2": 1.6}], "principal_stiffnesses_against_moving_that_atom_alone_eV_per_Å2": {"Cu": [2.6, 12.2, 12.2], "Al in the pure crystal": [19.0, 21.7, 21.7]}}}, "agreement": "At 300 K, 1e20 of these defects per cm³ lower the mean conductivity by 28% in r²SCAN, 27% in HSE06 and 28% in PBEsol. So the methods agree closely on the added resistivity, whose largest value is 1.07 times the smallest. Beside that of the Al that it replaces, the guest's mean stiffness is 57% lower in r²SCAN, 56% lower in HSE06 and 57% lower in PBEsol. In every method the change of the bonds alone scatters more than that of mass. The lowest resonance is at 2.8 THz in r²SCAN, 2.7 THz in HSE06 and 2.6 THz in PBEsol.", "structure": {"host": {"cell_in_Å": {"r²SCAN": {"a": 4.754, "c": 12.98}, "HSE06": {"a": 4.751, "c": 12.973}, "PBEsol": {"a": 4.773, "c": 13.008}}, "sites_in_r²SCAN": [["Al", "12c", 0.0, 0.0, 0.1482], ["O", "18e", 0.3063, 0.0, 0.25]], "starting_structure": "a measured one from the Crystallography Open Database"}, "the_guest's_place_in_r²SCAN_as_fractions_of_the_cell": [0.0, 0.0, 0.106], "nearby_atoms_in_r²SCAN_in_Å_from_the_guest_with_x_along_a_and_y_in_the_plane_of_a_and_b": [["Cu", 0.0, 0.0, 0.0], ["O", 1.06, 1.57, -0.33], ["O", -1.89, 0.13, -0.33], ["O", 0.83, -1.7, -0.33], ["O", 1.55, 0.01, 1.98], ["O", -0.79, 1.33, 1.98], ["O", -0.76, -1.35, 1.98], ["Al", -2.3, 1.33, 1.04], ["Al", 0.0, -2.66, 1.04], ["Al", 2.3, 1.33, 1.04], ["O", 1.66, -0.11, -2.45], ["O", -0.92, -1.38, -2.45], ["O", -0.74, 1.49, -2.45], ["Al", -2.39, -1.38, -1.13], ["Al", 0.0, 2.76, -1.13], ["Al", 2.39, -1.38, -1.13], ["Al", 0.0, 0.0, 3.02], ["O", -1.65, 2.64, -0.3], ["O", 3.11, 0.11, -0.3], ["O", -1.46, -2.75, -0.3]]}, "notes": {"on all the methods": ["These values are for this defect alone, spread at random, with no clusters or precipitates. The higher concentrations may be far more than the crystal can dissolve.", "A charged defect comes with free carriers or with other defects that balance its charge, and their own scattering is left out, as is any heat that carriers conduct. For a shallow dopant, the free carriers can scatter more than the dopant does.", "The charge's pull on the ions is included only within the supercell. In 16 tests in r²SCAN, carrying it on to 11 Å by Coulomb's law typically raised the added resistivity by about 10% (from −4 to +21%), so it's probably a little low here, unless other charges screen that pull. The rates at the lowest frequencies typically rose by half, and at most nearly threefold, while some others fell. In 56 more tests it moved the lowest resonance by over 10% in about a tenth, and at most by a factor of two.", "In r²SCAN the guest has moved 0.5 Å off the site of the Al that it replaces, so it isn't a plain substitution.", "Spin–orbit coupling is left out.", "In r²SCAN, the added resistivity at 1e20 per cm³ changes by 0.33% without the finest mesh of wavevectors, by relaxation times, and by 9.1% if the second neighbours' own force constants come from the strain alone.", "One of the pure crystal's shear moduli can be found from its long waves in two ways, which elasticity requires to agree. As speeds of sound, they differ by 7% in r²SCAN, probably from errors in the supercell's most distant force constants. ", "The pure crystal's own force constants and scattering rates were calculated once beforehand, in 304 core-hours, which the runs below leave out.", "VASP prints its BRMIX warning once in a charged cell's first, rough run, since that starts from neutral atoms' density. That one is harmless."]}, "run_times": ["r²SCAN relaxation in VASP, 3 runs (80 to 160 atoms): 251 to 3,282 s each on 16 vCPUs (AMD EPYC, Intel Xeon).", "r²SCAN force constants in VASP, 3 runs (80 to 160 atoms): 983 to 2,675 s each on 16 vCPUs (AMD EPYC).", "the change in the force constants, and the supercell's stability, 4 runs: 2 s each on 4 vCPUs (AMD EPYC).", "the T-matrix, and the Boltzmann equation in phono3py, 3 runs: 244 to 296 s each on 16 vCPUs (AMD EPYC).", "the scattering's phase shifts, for any resonances, 3 runs: 61 to 90 s each on 16 vCPUs (AMD EPYC).", "HSE06 relaxation in VASP (80 atoms): 772 s on 16 vCPUs (AMD EPYC).", "HSE06 force constants in VASP (80 atoms): 2,753 s on 16 vCPUs (AMD EPYC).", "PBEsol relaxation in VASP (80 atoms): 159 s on 16 vCPUs (AMD EPYC).", "PBEsol force constants in VASP (80 atoms): 376 s on 16 vCPUs (AMD EPYC)."]}